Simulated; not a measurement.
{"formula": "Ti3In2Al", "space_group": "P4/mmm", "property": "relaxed structure and formation energy", "method": {"name": "r²SCAN", "program": "dft", "known_error": "On alloys and other crystals with few anions or none in our tests, it missed measured formation enthalpies by 0.05 eV per atom and volumes by 1.5% on average. Its competing phases and elements may have used any of our builds. Put on one zero, their energies agreed within 0.13 meV per atom in nine of ten, but about one magnetic run in fifty ended in another state."}, "notes": ["A learned potential took the relaxation's first steps, and DFT finished it. No distortion of lower symmetry was looked for, except any that an order of spins or orbitals brings, so the crystal may be unstable against one.", "The hull is built from a list of measured and predicted phases of these elements, in the same method. Most of those were relaxed by a learned potential and then loosely by DFT, which in a few left the potential's cell as it was.", "In our tests the cohesive energies of 22 transition metals missed by 0.4 eV per atom on average, and a compound carries its elements' errors in proportion.", "The states at the Fermi level are averaged over about 0.1 eV.", "A label such as Ti1 counts that element's sites, in the structure's order.", "The formation energy is relative to ω-Ti (lower in r²SCAN than its usual form), tetragonal In and fcc Al.", "Our list of phases has no other structure of this formula, so none was compared.", "r²SCAN can give a metal moments that are too large, or that the real one lacks, and can choose the wrong order."], "caution": "Some of these results are doubtful; see the notes after them.", "values": {"formation_energy_eV_per_atom": -0.32, "energy_above_hull_meV_per_atom": 3, "cohesive_energy_eV_per_atom": 4.06, "band_gap_eV": 0.0, "states_at_fermi_level_per_eV_per_atom": 0.54, "unenhanced_sommerfeld_coefficient_mJ_per_K2_per_mol_of_atoms": 1.28, "density_g_per_cm3": 6.12, "volume_Å3_per_atom": 18.11, "magnetic_order": "antiferromagnetic", "kind_of_order_is_decided_in_this_method": false, "net_moment_μB_per_formula_unit": 0.0, "dimensions_of_bonding": 3, "is_polar": false, "nearest_neighbours_Å": {"Ti–Al": 2.81, "In–In": 2.93, "Ti–Ti": 2.93}, "neighbours": {"Ti1": "4 Ti at 2.93 Å and 8 In at 3.03 Å [cuboctahedron]", "Ti2": "4 Al at 2.81 Å, 4 Ti at 2.93 Å and 4 In at 3.04 Å [cuboctahedron]", "In": "4 In at 2.93 Å and 8 Ti (4 at 3.03 and 4 at 3.04 Å) [cuboctahedron]", "Al": "8 Ti at 2.81 Å and 4 Al at 2.93 Å [cuboctahedron]"}, "lowest_mixture_of_other_formulas": [{"formula": "Ti2InAl", "space_group": "P4/mmm", "share_of_atoms": 0.667, "formation_energy_eV_per_atom": -0.354, "structure_is_from": "OQMD"}, {"formula": "TiIn", "space_group": "P4/mmm", "share_of_atoms": 0.333, "formation_energy_eV_per_atom": -0.263, "structure_is_from": "the Materials Project"}], "energy_above_that_mixture_meV_per_atom": 3}, "structure": {"cell": {"a": 2.932, "c": 12.635}, "sites": [["Ti", "1a", 0, 0, 0], ["Ti", "2g", 0, 0, 0.3502], ["In", "2h", 0.5, 0.5, 0.1747], ["Al", "1d", 0.5, 0.5, 0.5]], "relaxed_in": "r²SCAN", "before_relaxation": {"source": "a calculated one from the Alexandria database", "space_group": "P4/mmm", "cell": {"a": 2.928, "c": 12.716}, "sites": [["Ti", "1a", 0, 0, 0], ["Ti", "2g", 0, 0, 0.35], ["In", "2h", 0.5, 0.5, 0.1739], ["Al", "1d", 0.5, 0.5, 0.5]]}}, "notes_on_the_results": {"notes": ["The relaxed crystal is itself among the listed phases, one from Alexandria.", "The magnetic order is undecided, since the lowest states are too close to rank with confidence."]}, "run_times": {"relaxation_and_ground_state": ["The learned potential PET-MAD, first guess at the structure, which DFT may not use (6 atoms): 13 s on 4 vCPUs (AMD EPYC).", "r²SCAN single point, 11 runs: from 7 s (6 atoms, 392 k-points, light settings) to 25 s (6 atoms, 968 k-points, spin-polarised) on 4 vCPUs (AMD EPYC), summing to 3.2 min.", "r²SCAN single point, 8 runs (spin-polarised): from 10 s (12 atoms, 200 k-points, light settings) to 52 s (24 atoms, 242 k-points) on 16 vCPUs (AMD EPYC), summing to 3.1 min.", "r²SCAN relaxation, 2 runs (spin-polarised): 14 s (6 atoms, 324 k-points, 5 steps) and 39 s (24 atoms, 98 k-points, 4 steps) on 16 vCPUs (AMD EPYC).", "r²SCAN single point with band energies (12 atoms, 484 k-points, bands at 126 k-points, spin-polarised): 24 s on 16 vCPUs (AMD EPYC).", "Together these used 84 vCPU-minutes."]}}